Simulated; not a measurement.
{"formula": "Pb2Br3Cl", "space_group": "C2/m", "property": "band gap", "method": {"name": "HSE06, without phonons or spin–orbit coupling, but for the values that name the coupling", "program": "dft", "known_error": "In our tests on ten halides of Tl or Pb, HSE06 without spin–orbit coupling missed the measured gap by 0.3 eV on average, either way."}, "notes": ["HSE06's band edges were sought on its k-mesh, at points where the ground state's bands lie at or near their edges, and where its own levels pointed to a narrower gap. So a place that symmetry doesn't fix is usually taken from those bands, and is only rough.", "The change that spin–orbit coupling makes to the gap is from HSE06 made self-consistent with it.", "In our tests on five halides of Tl or Pb, HSE06's gap with the coupling was 0.4 to 1.0 eV narrower than the measured one.", "Coordinates of k are in the reciprocal axes of the conventional cell."], "values": {"band_gap_eV": 3.87, "gap_type": "indirect", "valence_top_at": "zone-boundary point k = (1, 0, 0)", "conduction_bottom_at": "near k = (0.85, 0, −0.54)", "least_direct_gap_eV": 3.94, "least_direct_gap_at": "near k = (0.85, 0, −0.54)", "band_gap_with_spin_orbit_eV": 3.24, "least_direct_gap_with_spin_orbit_eV": 3.32}, "structure": {"cell": {"a": 17.175, "b": 4.468, "c": 11.674, "beta": 116.66}, "sites": [["Pb", "4i", 0.117, 0, 0.4244], ["Pb", "4i", 0.3613, 0, 0.1616], ["Br", "4i", 0.1559, 0, 0.0203], ["Br", "4i", 0.2768, 0, 0.3835], ["Br", "4i", 0.4464, 0, 0.7746], ["Cl", "4i", 0.0738, 0, 0.6553]], "relaxed_in": "r²SCAN+rVV10", "starting_structure": "a calculated one from the Open Quantum Materials Database"}, "ground_state": {"method": "r²SCAN+rVV10", "program": "dft", "energy_above_hull_meV_per_atom": 38, "band_gap_eV": 3.36, "band_gap_with_spin_orbit_eV": 2.74, "magnetic_order": "none"}, "notes_on_the_results": {"notes": ["At their nearest, the two edges' k-points lie 0.25 Å⁻¹ apart."]}, "run_times": {"this_property": ["HSE06 single point with band energies, 2 runs (12 atoms): 10 s (16 k-points, bands at 2 k-points) and 17 s (24 k-points, bands at 4 k-points) on 16 vCPUs (AMD EPYC).", "HSE06+SOC single point with band energies (12 atoms, 16 k-points, bands at 2 k-points): 85 s on 16 vCPUs (Intel Xeon).", "Together these used 30 vCPU-minutes."]}}